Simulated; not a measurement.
{"film": "amorphous In–Ga–Zn oxide (In:Ga:Zn = 2:2:1)", "defect": "one added H", "method": "Plane-wave PAW DFT in VASP 6.6.1, with the potentials In_d, Ga_d_GW, Zn, O and H, at 450 eV, in a periodic amorphous cell of about 72 metal atoms, made self-consistent at the one k-point (¼, ¼, ¼). Each run begins with a rough one in PBEsol, which in a charged cell gives a BRMIX warning, as it starts from neutral atoms. Every run is a single point at a structure that r²SCAN relaxed in our DFT code, in a cell that a learned potential had quenched. A defect's structure is a minimum from a search about one site. It needn't be the lowest there, nor its charge the stable one. The cell has one defect for about 100 O, and a uniform background cancels any charge. Its O are matched to the perfect film's by the least movement, which also names any vacant site, and a distance from the defect is from the nearest of that site and its H. r²SCAN and LAK are meta-GGAs, and HSE06 is a screened hybrid. A quadrupole coupling, as NMR sees it, is C_Q = eQV_zz/h, where V_zz is the largest principal value in size of the electric field gradient at the nucleus, with the atoms at rest and no spin. η is that tensor's asymmetry, from 0 to 1, and near 1 the sign of C_Q means little. Q is 2.85783 for ²H, −25.58 for ¹⁷O, 772 for ¹¹⁵In, 107 for ⁷¹Ga and 122 for ⁶⁷Zn, in mb (Pyykkö, Mol. Phys. 116, 1328, 2018), the last good to 8%. The cores are frozen, so their polarisation is left out. The atoms described are any H, any hydroxyl's O, the nearest metal to any H on metal and, where electrons are trapped, the nearby metal or pair of metals whose spheres gain most s electrons in r²SCAN. Beside an H, those must also match the metals that hold the electrons in our DFT code. If that leaves no O or no metal, the most changed one is added, which is that within 4 Å whose 1s level the defect moves most, up or down. In, Ga and Zn count as bonded to O within 2.65, 2.35 and 2.5 Å, and to H within 2.45, 2.2 and 2.25, and H to O within 1.3.", "film's_making": "The film is modelled by 8 cubic, periodic and stoichiometric cells of 168 atoms, with no surface and no hydrogen of their own. A learned potential cooled each from a melt, at 10 K/ps from 1,900 to 700 K, at no pressure. r²SCAN relaxed the cells to zero pressure, though a cube keeps a shear stress of about 1 GPa, and aged them: it put a vacancy (neutral, and +2) or a proton at each O, or a hydride beside each metal atom, relaxed, undid that and relaxed again, and kept any form that was over 0.04 eV lower with no O–O or metal–metal bond. A wider search can still find lower ones. A sputtered or ALD film isn't made so, and its structure may differ.", "known_errors": "Against PySCF's r²SCAN with all electrons in 11 small molecules, the gradients at In, Ga and Zn were on average 10 to 12% too small with the usual potentials, and 2 to 4% with semicore ones, which free the next s and p shells. With either they were about 4% too small at O, and 3% too large at H. In four cells of amorphous InGaZnO₄, semicore potentials raised In's by 10%, Ga's by 9% and Zn's by 4%. No value here is corrected for that. In five defects' cells with the usual potentials, a cutoff of 600 eV or four k-points moved an element's in r²SCAN by under 1% on average. No larger cell was tried, and no second code has repeated a film.", "lab_check": "Against seven measured couplings of Zn, Ga and O in crystalline oxides and hydroxides, r²SCAN's median miss was 20%, which misses our bar of 15%, LAK's 20% and HSE06's 18%. r²SCAN's were 20 to 26% too small at three Ga, 43% at the one Zn, and up to 17% too large at three O. With semicore potentials, which we tried afterwards, its median miss was 18%. We found none at In or H, or in a film.", "series": "Quadrupole couplings: added H atoms in amorphous In–Ga–Zn oxide (In:Ga:Zn = 2:2:1)", "cell": {"name": "cell 1, site 86", "atoms_with_no_defect": "In28 Ga28 Zn14 O98", "side_Å": 12.92, "film's_density_g/cm³": 5.88}, "charge": "−1", "hydrogen_is": "a hydroxyl", "atoms_within_4_Å_of_the_defect_or_described_below,_by_their_numbers_in_this_cell,_xyz_in_Å": "H 168: 0.00 0.00 0.00; O 160: -0.29 0.56 0.76; O 72: 0.18 -0.79 -1.46; Ga 41: 1.16 0.77 -1.93; In 12: -1.27 2.22 -0.03; O 147: 1.96 -1.19 1.15; In 11: -1.98 -1.47 -0.90; In 23: 1.09 0.36 2.37; O 139: 0.03 2.18 -1.73; O 102: 2.53 0.94 -0.72; In 15: 1.21 -2.49 -0.71; O 167: -0.84 -3.18 -0.20; Ga 33: 3.41 -0.51 0.09; O 86: -0.64 0.53 3.49; In 1: -3.28 -0.45 1.42; O 120: 1.74 2.50 1.94; O 74: -3.14 1.67 0.83; O 125: -2.76 -0.40 -2.59; O 118: 3.15 -1.68 -1.48", "about_this_form": ["In r²SCAN this form's highest filled level lies over the conduction edge or within 0.3 eV of it, so in a larger cell the band may take its electrons.", "Its H is bonded as at charge +1, and metals nearby trap the two further electrons. Except in Ga-rich films with no In, such forms nearly always lie over their site's form at +1 in HSE06, even with the Fermi level at the conduction edge."], "nuclei": [{"nucleus": "²H of atom 168", "is": "a hydroxyl's H", "neighbours_(and_how_many_O_each_metal_has)": "nearest O at 0.991 and 1.67 Å; its O has In at 2.08 Å (5 O), In at 2.13 Å (6 O)", "C_Q_MHz": {"r²SCAN": 0.207, "LAK": 0.205, "HSE06": 0.208}, "η": {"r²SCAN": 0.06, "LAK": 0.06, "HSE06": 0.06}}, {"nucleus": "¹⁷O of atom 160", "is": "a hydroxyl's O", "neighbours_(and_how_many_O_each_metal_has)": "In at 2.08 Å (5 O), In at 2.13 Å (6 O); H at 0.991 Å", "from_the_defect_Å": 0.99, "in_the_perfect_film": "In at 2.06 Å (5 O), In at 2.06 Å (5 O), In at 2.14 Å (6 O)", "moved_from_there_Å": 1.76, "in_the_perfect_film_in_r²SCAN": {"C_Q_MHz": 5.08, "η": 0.35}, "C_Q_MHz": {"r²SCAN": 5.83, "LAK": 5.72, "HSE06": 6.04}, "η": {"r²SCAN": 0.58, "LAK": 0.72, "HSE06": 0.53}}, {"nucleus": "¹¹⁵In of atom 11", "is": "a metal with a share of the trapped electrons", "neighbours": "O at 2.15, 2.17, 2.20 and 2.34 Å; nearest metal In at 2.85 Å", "from_the_defect_Å": 2.62, "in_the_perfect_film": "O at 2.06, 2.11, 2.16, 2.17 and 2.18 Å; nearest metal In at 3.21 Å", "moved_from_there_Å": 0.52, "s_electrons_gained_in_r²SCAN": 0.12, "in_the_perfect_film_in_r²SCAN": {"C_Q_MHz": 161, "η": 0.33}, "C_Q_MHz": {"r²SCAN": 137, "LAK": 147, "HSE06": 148}, "η": {"r²SCAN": 0.34, "LAK": 0.24, "HSE06": 0.27}}, {"nucleus": "¹¹⁵In of atom 1", "is": "a metal with a share of the trapped electrons", "neighbours": "O at 2.20, 2.21, 2.24 and 2.25 Å; nearest metal In at 2.85 Å", "from_the_defect_Å": 3.6, "in_the_perfect_film": "O at 2.06, 2.13, 2.18, 2.21 and 2.21 Å; nearest metal Ga at 3.13 Å", "moved_from_there_Å": 0.21, "s_electrons_gained_in_r²SCAN": 0.11, "in_the_perfect_film_in_r²SCAN": {"C_Q_MHz": -215, "η": 0.26}, "C_Q_MHz": {"r²SCAN": -255, "LAK": -271, "HSE06": -273}, "η": {"r²SCAN": 0.66, "LAK": 0.6, "HSE06": 0.63}}], "other_atoms_within_4_Å": {"columns": "the atom (and its neighbours), its distance from the defect in Å, C_Q in MHz in the perfect film in r²SCAN, the same here in r²SCAN, LAK and HSE06, and η here in r²SCAN", "rows": ["O 72 (In2Ga) 1.66 5.11 4.24 3.86 4.50 0.76", "Ga 41 (4 O) 2.37 9.1 -7.9 -7.8 -8.2 0.04", "In 12 (5 O, was 6 O) 2.55 137 141 139 148 0.27", "O 147 (In3Ga) 2.56 3.31 3.27 3.06 3.44 0.16", "In 23 (6 O, was 5 O) 2.64 -222 195 193 203 0.21", "O 139 (InGaZn) 2.79 6.45 5.60 5.23 5.80 0.19", "O 102 (InGa2) 2.80 4.32 4.74 4.35 4.98 0.59", "In 15 (6 O) 2.86 -166 -129 -127 -136 0.92", "O 167 (In3Zn) 3.29 -2.59 2.46 2.20 2.59 0.89", "Ga 33 (5 O) 3.45 19.9 -17.3 -17.5 -17.9 0.97", "O 86 (InGaZn, was In2Ga) 3.59 5.17 4.95 4.56 5.20 0.57", "O 120 (In2GaZn) 3.61 -2.50 -2.33 -2.21 -2.45 0.36", "O 74 (In2Ga, was In3Ga) 3.65 -3.24 3.61 3.31 3.90 0.67", "O 125 (InGaZn) 3.80 6.14 5.97 5.45 6.21 0.28", "O 118 (In2GaZn) 3.86 1.83 2.08 1.98 2.14 0.49"]}, "run_times": ["r²SCAN ground state, with core levels and field gradients, in VASP, 2 runs (168 to 169 atoms): 712 to 822 s each on 16 vCPUs (AMD EPYC, Intel Xeon).", "LAK ground state, with core levels and field gradients, in VASP (169 atoms): 1,098 s on 16 vCPUs (AMD EPYC).", "HSE06 ground state, with core levels and field gradients, in VASP (169 atoms): 5,022 s on 16 vCPUs (AMD EPYC)."]}